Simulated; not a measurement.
{"series": "Ions by the loss of NH2 from ReOₙ(NH2), in the gas", "what_changes": "the number of O ligands, n", "about": "These values are gathered from the members' own records, and the series may have further members that aren't given here. A pair of members is compared in the methods that have both. The methods disagree on it if two put it in opposite orders, each by more than any stated margin, and it's otherwise too close to tell if one is within that margin. Signs are counted likewise. A percentage is null where the mean size is within the margin. Agreement between methods doesn't show that they're right.", "quantities": [{"quantity": "the threshold at 0 K of dissociative attachment, with the electron on what is lost, in eV", "methods_and_checks": ["A threshold is the least energy that an electron has to bring for the parts at rest, with no barrier or resonance calculated, and a negative one means that the step gives out energy. Single points in PySCF, in a triple-zeta basis with diffuse functions (quadruple zeta for CCSD(T)), on ωB97X-D3(BJ) structures, with a shared spin–orbit shift and, unless the value is vertical, zero-point energy. A member may never have been made. Each ion has the lowest form that any start reached. Other isomers weren't searched for, and may lie lower. Thresholds of attachment aren't checked against measurements."], "members": [{"member": "e⁻ + Re(NH2) → Re + NH2⁻", "ωB97M-V": 1.97, "PBE0-D3(BJ)": 2.2, "r²SCAN-D4": 2.32, "B2GP-PLYP-D3(BJ)": 2.01, "CCSD(T)": 1.77}, {"member": "e⁻ + ReO(NH2) → ReO + NH2⁻", "note": "The methods disagree on the spin of ReO: the doublet is lower in r²SCAN-D4, by up to 0.04 eV. The relaxed ReO is taken as the quartet in every method. The methods disagree on the spin of ReO: the sextet is lower in PBE0-D3(BJ) and r²SCAN-D4, by up to 0.15 eV. The relaxed ReO is taken as the quartet in every method. Its own record has more doubts.", "ωB97M-V": 3.54, "PBE0-D3(BJ)": 3.71, "r²SCAN-D4": 3.78, "B2GP-PLYP-D3(BJ)": 3.63, "CCSD(T)": 3.39}, {"member": "e⁻ + ReO2(NH2) → ReO2 + NH2⁻", "ωB97M-V": 4.05, "PBE0-D3(BJ)": 4.02, "r²SCAN-D4": 4.05, "B2GP-PLYP-D3(BJ)": 4.17, "CCSD(T)": 3.95}, {"member": "e⁻ + ReO3(NH2) → ReO3 + NH2⁻", "ωB97M-V": 3.27, "PBE0-D3(BJ)": 3.47, "r²SCAN-D4": 3.51, "B2GP-PLYP-D3(BJ)": 3.47, "CCSD(T)": 3.22}], "agreement": {"margin": 0.05, "all methods": {"on_each_member's_sign": {"agree": 4, "disagree": 0}, "on_each_pair's_order": {"agree": 6, "disagree": 0}}, "PBE0-D3(BJ) against ωB97M-V": {"on_each_member's_sign": {"agree": 4, "disagree": 0}, "on_each_pair's_order": {"agree": 6, "disagree": 0}, "mean_difference": 0.143, "mean_absolute_difference_as_percent_of_the_mean_size": 4.9, "mean_absolute_difference_in_changes_between_members_as_percent_of_their_mean_size": 12.4}, "r²SCAN-D4 against ωB97M-V": {"on_each_member's_sign": {"agree": 4, "disagree": 0}, "on_each_pair's_order": {"agree": 6, "disagree": 0}, "mean_difference": 0.207, "mean_absolute_difference_as_percent_of_the_mean_size": 6.5, "mean_absolute_difference_in_changes_between_members_as_percent_of_their_mean_size": 16.1}, "B2GP-PLYP-D3(BJ) against ωB97M-V": {"on_each_member's_sign": {"agree": 4, "disagree": 0}, "on_each_pair's_order": {"agree": 6, "disagree": 0}, "mean_difference": 0.112, "mean_absolute_difference_as_percent_of_the_mean_size": 3.5, "mean_absolute_difference_in_changes_between_members_as_percent_of_their_mean_size": 7.8}, "CCSD(T) against ωB97M-V": {"on_each_member's_sign": {"agree": 4, "disagree": 0}, "on_each_pair's_order": {"agree": 6, "disagree": 0}, "mean_difference": -0.125, "mean_absolute_difference_as_percent_of_the_mean_size": 3.9, "mean_absolute_difference_in_changes_between_members_as_percent_of_their_mean_size": 7.7}}}, {"quantity": "the threshold at 0 K of dissociative ionisation, in eV", "methods_and_checks": ["A threshold is the least energy that an electron has to bring for the parts at rest, with no barrier or resonance calculated, and a negative one means that the step gives out energy. Single points in PySCF, in a triple-zeta basis with diffuse functions (quadruple zeta for CCSD(T)), on ωB97X-D3(BJ) structures, with a shared spin–orbit shift and, unless the value is vertical, zero-point energy. A member may never have been made. Each ion has the lowest form that any start reached. Other isomers weren't searched for, and may lie lower. The check that follows covers only the members that are marked as within it. On 16 measured thresholds of dissociative ionisation (of halomethanes, three hydrides and three carbonyls), ωB97M-V is off by a mean of 0.25 eV (2.1%), which passes the limit of 3% that was set beforehand, as do its trends."], "members": [{"member": "e⁻ + Re(NH2) → Re⁺ + NH2 + 2 e⁻", "note": "ωB97M-V is 0.40 eV from CCSD(T) for this value, so the main value is unsure.", "ωB97M-V": 10.6, "PBE0-D3(BJ)": 10.25, "r²SCAN-D4": 10.2, "B2GP-PLYP-D3(BJ)": 10.49, "CCSD(T)": 10.21}, {"member": "e⁻ + ReO(NH2) → ReO⁺ + NH2 + 2 e⁻", "note": "The methods disagree on the spin of ReO⁺: the triplet is lower in B2GP-PLYP-D3(BJ), by up to 0.37 eV. The relaxed ReO⁺ is taken as the quintet in every method. The methods disagree on the spin of ReO⁺: the singlet is lower in B2GP-PLYP-D3(BJ), by up to 0.14 eV. The relaxed ReO⁺ is taken as the quintet in every method.", "ωB97M-V": 12.83, "PBE0-D3(BJ)": 12.57, "r²SCAN-D4": 12.62, "B2GP-PLYP-D3(BJ)": 13.03, "CCSD(T)": 12.58}, {"member": "e⁻ + ReO2(NH2) → ReO2⁺ + NH2 + 2 e⁻", "note": "The singlet of ReO2⁺ lies too close to its triplet to be sure of its spin.", "ωB97M-V": 14.06, "PBE0-D3(BJ)": 13.86, "r²SCAN-D4": 13.76, "B2GP-PLYP-D3(BJ)": 13.78, "CCSD(T)": 13.86}, {"member": "e⁻ + ReO3(NH2) → ReO3⁺ + NH2 + 2 e⁻", "ωB97M-V": 14.69, "PBE0-D3(BJ)": 14.61, "r²SCAN-D4": 14.5, "B2GP-PLYP-D3(BJ)": 14.32, "CCSD(T)": 14.34}], "agreement": {"margin": 0.05, "all methods": {"on_each_member's_sign": {"agree": 4, "disagree": 0}, "on_each_pair's_order": {"agree": 6, "disagree": 0}}, "PBE0-D3(BJ) against ωB97M-V": {"on_each_member's_sign": {"agree": 4, "disagree": 0}, "on_each_pair's_order": {"agree": 6, "disagree": 0}, "mean_difference": -0.223, "mean_absolute_difference_as_percent_of_the_mean_size": 1.7, "mean_absolute_difference_in_changes_between_members_as_percent_of_their_mean_size": 6.4}, "r²SCAN-D4 against ωB97M-V": {"on_each_member's_sign": {"agree": 4, "disagree": 0}, "on_each_pair's_order": {"agree": 6, "disagree": 0}, "mean_difference": -0.275, "mean_absolute_difference_as_percent_of_the_mean_size": 2.1, "mean_absolute_difference_in_changes_between_members_as_percent_of_their_mean_size": 5.3}, "B2GP-PLYP-D3(BJ) against ωB97M-V": {"on_each_member's_sign": {"agree": 4, "disagree": 0}, "on_each_pair's_order": {"agree": 6, "disagree": 0}, "mean_difference": -0.14, "mean_absolute_difference_as_percent_of_the_mean_size": 1.8, "mean_absolute_difference_in_changes_between_members_as_percent_of_their_mean_size": 13.9}, "CCSD(T) against ωB97M-V": {"on_each_member's_sign": {"agree": 4, "disagree": 0}, "on_each_pair's_order": {"agree": 6, "disagree": 0}, "mean_difference": -0.297, "mean_absolute_difference_as_percent_of_the_mean_size": 2.3, "mean_absolute_difference_in_changes_between_members_as_percent_of_their_mean_size": 5.0}}}, {"quantity": "the threshold at 0 K of dissociative attachment, with the electron on what remains, in eV", "methods_and_checks": ["A threshold is the least energy that an electron has to bring for the parts at rest, with no barrier or resonance calculated, and a negative one means that the step gives out energy. Single points in PySCF, in a triple-zeta basis with diffuse functions (quadruple zeta for CCSD(T)), on ωB97X-D3(BJ) structures, with a shared spin–orbit shift and, unless the value is vertical, zero-point energy. A member may never have been made. Each ion has the lowest form that any start reached. Other isomers weren't searched for, and may lie lower. Thresholds of attachment aren't checked against measurements."], "members": [{"member": "e⁻ + ReO(NH2) → ReO⁻ + NH2", "ωB97M-V": 2.6, "PBE0-D3(BJ)": 2.67, "r²SCAN-D4": 2.78, "B2GP-PLYP-D3(BJ)": 2.79, "CCSD(T)": 2.56}, {"member": "e⁻ + ReO2(NH2) → ReO2⁻ + NH2", "ωB97M-V": 2.11, "PBE0-D3(BJ)": 2.2, "r²SCAN-D4": 2.3, "B2GP-PLYP-D3(BJ)": 2.38, "CCSD(T)": 2.21}, {"member": "e⁻ + ReO3(NH2) → ReO3⁻ + NH2", "ωB97M-V": 0.32, "PBE0-D3(BJ)": 0.63, "r²SCAN-D4": 0.8, "B2GP-PLYP-D3(BJ)": 0.73, "CCSD(T)": 0.44}], "agreement": {"margin": 0.05, "all methods": {"on_each_member's_sign": {"agree": 3, "disagree": 0}, "on_each_pair's_order": {"agree": 3, "disagree": 0}}, "PBE0-D3(BJ) against ωB97M-V": {"on_each_member's_sign": {"agree": 3, "disagree": 0}, "on_each_pair's_order": {"agree": 3, "disagree": 0}, "mean_difference": 0.157, "mean_absolute_difference_as_percent_of_the_mean_size": 9.3, "mean_absolute_difference_in_changes_between_members_as_percent_of_their_mean_size": 10.5}, "r²SCAN-D4 against ωB97M-V": {"on_each_member's_sign": {"agree": 3, "disagree": 0}, "on_each_pair's_order": {"agree": 3, "disagree": 0}, "mean_difference": 0.283, "mean_absolute_difference_as_percent_of_the_mean_size": 16.9, "mean_absolute_difference_in_changes_between_members_as_percent_of_their_mean_size": 13.2}, "B2GP-PLYP-D3(BJ) against ωB97M-V": {"on_each_member's_sign": {"agree": 3, "disagree": 0}, "on_each_pair's_order": {"agree": 3, "disagree": 0}, "mean_difference": 0.29, "mean_absolute_difference_as_percent_of_the_mean_size": 17.3, "mean_absolute_difference_in_changes_between_members_as_percent_of_their_mean_size": 9.6}, "CCSD(T) against ωB97M-V": {"on_each_member's_sign": {"agree": 3, "disagree": 0}, "on_each_pair's_order": {"agree": 3, "disagree": 0}, "mean_difference": 0.06, "mean_absolute_difference_as_percent_of_the_mean_size": 5.2, "mean_absolute_difference_in_changes_between_members_as_percent_of_their_mean_size": 7.0}}}]}